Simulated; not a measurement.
{"formula": "MgPd2Au", "space_group": "P4/mmm", "property": "orbital make-up of the electronic states", "method": {"name": "r²SCAN, with Löwdin's projections of the states", "program": "our DFT code", "known_error": "In our tests on 61 crystals, our DFT code and VASP agreed within 0.05 eV on a centre and 1 point on a share nine times in ten, but another choice of orbitals often changes a share by 10 to 60% of itself, and typically moves a centre by 0.1 eV, or by 0.3 for an early metal's d and 0.7 for a metal's p."}, "notes": ["Our DFT code projects the states on free atoms' orbitals, made orthogonal by Löwdin's method, and our own script averages over energy, so counts and shares are approximate.", "A shell's centre is the mean energy of the middle 80% of its filled states, over all its element's atoms, and its marks are the means around their 10% and 90% points. Its count includes its share of the bonds, so a formally empty shell has one too.", "Energies are from the Fermi level, and states are counted down to −12 eV. A shell may have gaps between its marks, so its centre is a mean and needn't be a level. Weight in a distant band can pull a mark far out, and the centre too.", "Densities of states are of both spins, and are converged to about 5%, except beside narrow peaks and in dips. Those at the Fermi level are averaged over about 0.1 eV, so beside a steep edge they take in its tail.", "These states are calculated without spin–orbit coupling, which would split Au 5d."], "caution": "Some of these results are doubtful; see the notes after them.", "values": {"filled_shells": {"Pd 4d": {"electrons_per_atom": 9.5, "centre_eV": -2.33, "lower_mark_eV": -4.6, "upper_mark_eV": -0.8}, "Au 5d": {"electrons_per_atom": 9.8, "centre_eV": -4.32, "lower_mark_eV": -5.4, "upper_mark_eV": -1.7}}, "states_at_the_fermi_level_per_eV_per_atom": 0.43, "mean_states_per_eV_per_atom_in_ranges_from_the_fermi_level": {"−1.5 to 0 eV": 1.07, "−0.3 to 0 eV": 0.59, "0 to 0.3 eV": 0.32, "0 to 1.5 eV": 0.2}, "shares_at_the_fermi_level_percent": {"Pd 4d": 45, "Au 5d": 5, "the rest": 50}, "states_at_the_fermi_level_per_eV_per_atom_of_its_element": {"Pd 4d": 0.39, "Au 5d": 0.086}}, "structure": {"cell": {"a": 4.065, "c": 3.828}, "sites": [["Mg", "1a", 0, 0, 0], ["Pd", "2e", 0, 0.5, 0.5], ["Au", "1c", 0.5, 0.5, 0]], "relaxed_in": "r²SCAN", "starting_structure": "a calculated one from the Alexandria database"}, "ground_state": {"method": "r²SCAN", "program": "our DFT code", "energy_above_hull_meV_per_atom": 0, "magnetic_order": "none"}, "notes_on_the_results": {"notes": ["Within 1.5 eV of the Fermi level the density of states, per eV and atom and averaged over about 0.1 eV, is highest (1.99) at the lower end of that range. Within 1.5 eV of the Fermi level it is lowest (0.14) at +1.00 eV.", "The rest of the states lies in shells that aren't named, such as most elements' outer s, or in no orbital, as between the atoms. At the Fermi level it is so large that the named shells are a poor description. Most metals' empty p shells aren't projected on, so their neighbours' counts and shares take in part of that weight."]}, "run_times": {"this_property": ["Our DFT code, r²SCAN single point with density of states (4 atoms, 9×9×9 k-mesh, 4,352-point k-mesh for the density of states): 18 s on 4 vCPUs (AMD EPYC)."]}}